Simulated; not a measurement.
{"formula": "Sr2MnMoO6", "space_group": "P2_1/c", "property": "orbital make-up of the electronic states", "method": {"name": "r²SCAN+U (U = 1.7 eV on Mn and 2.7 eV on Mo), with Löwdin's projections of the states", "program": "our DFT code", "known_error": "In our tests on eleven compounds of Cr to Ni, VASP's U, which acts on other orbitals than our DFT code's, gave the d states 1 to 9 points more of the valence edge, in one made the lowest empty state another band's, and moved the d states' centre up by up to 0.4 eV and the anion's p down by up to 0.6 in the five where those were compared, while another choice of orbitals often changes a share by 10 to 60% of itself."}, "notes": ["Our DFT code projects the states on free atoms' orbitals, made orthogonal by Löwdin's method, and our own script averages over energy, so counts and shares are approximate.", "A shell's centre is the mean energy of the middle 80% of its filled states, over all its element's atoms, and its marks are the means around their 10% and 90% points. Its count includes its share of the bonds, so a formally empty shell has one too.", "What a shell has below the lowest energy that is counted, as in the 2s bands of N, O and F, is left out, so its count can be short.", "Energies are from the valence-band top, and states are counted down to −12 eV. A shell may have gaps between its marks, so its centre is a mean and needn't be a level. Weight in a distant band can pull a mark far out, and the centre too.", "The U lowers the filled states of the shell that it acts on and raises the empty ones, so these figures depend on its size.", "The shares of the highest filled and the lowest empty state are means over any states that are degenerate with them. Those within 0.3 eV can differ, since a flatter band nearby can outweigh that state.", "The rest of the states lies in shells that aren't named, such as most elements' outer s, or in no orbital, as between the atoms. Most metals' empty p shells aren't projected on, so their neighbours' counts and shares take in part of that weight.", "The empty d shell of Sr is projected on for the shares, and not for the counts.", "The d shell of Sr is wide enough to take in part of the neighbours' states, so its weight in the filled states can be too high.", "The remaining notes are on the crystal's structure and ground state.", "In our tests on oxides of divalent Mn or Ni, the gap in r²SCAN with a U was mostly too narrow, by up to 1.8 eV.", "r²SCAN+U can choose the wrong magnetic order, or give one to a crystal that really has none."], "values": {"filled_shells": {"Mn 3d": {"electrons_per_atom": 5.1, "centre_eV": -2.46, "lower_mark_eV": -5.0, "upper_mark_eV": -0.2}, "Mo 4d": {"electrons_per_atom": 3.3, "centre_eV": -5.56, "lower_mark_eV": -6.4, "upper_mark_eV": -3.9}, "O 2p": {"electrons_per_atom": 5.1, "centre_eV": -3.52, "lower_mark_eV": -5.9, "upper_mark_eV": -1.8}}, "shares_within_0.3_eV_of_the_valence_band_top_percent": {"Mn 3d": 53, "O 2p": 38, "Mo 4d": 3, "Sr 4d": 1, "the rest": 5}, "shares_within_0.3_eV_of_the_conduction_band_bottom_percent": {"Mo 4d": 60, "O 2p": 25, "Sr 4d": 5, "Mn 3d": 4, "the rest": 6}, "shares_of_the_highest_filled_state_percent": {"Mn 3d": 53, "O 2p": 41, "Mo 4d": 1, "Sr 4d": 1, "the rest": 5}, "shares_of_the_lowest_empty_state_percent": {"Mo 4d": 60, "O 2p": 20, "Mn 3d": 7, "Sr 4d": 7, "the rest": 5}}, "structure": {"cell": {"a": 5.662, "b": 5.676, "c": 9.788, "beta": 125.23}, "sites": [["Sr", "4e", 0.2542, 0.0281, 0.7495], ["Mn", "2a", 0, 0, 0], ["Mo", "2d", 0.5, 0, 0.5], ["O", "4e", 0.2011, 0.0127, 0.2642], ["O", "4e", 0.2655, 0.7046, 0.0321], ["O", "4e", 0.3317, 0.2316, 0.0339]], "relaxed_in": "r²SCAN+U (U = 1.7 eV on Mn and 2.7 eV on Mo)", "starting_structure": "a measured one from the Crystallography Open Database"}, "ground_state": {"method": "r²SCAN+U", "program": "our DFT code", "energy_above_hull_meV_per_atom": 0, "magnetic_order": "antiferromagnetic"}, "run_times": {"this_property": ["Our DFT code, r²SCAN+U single point with density of states, 2 runs (40 atoms, 45 k-points, 360-point k-mesh for the density of states, spin-polarised): 2.6 to 2.8 min each on 16 vCPUs.", "Of these, the runs added for the analysis of the shells used 42 vCPU-minutes.", "Of these, the runs added for the analysis of the band edges used 44 vCPU-minutes."]}}